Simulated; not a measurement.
{"formula": "MgIr2Al2", "space_group": "P4/mbm", "property": "Bader charges", "method": {"name": "r²SCAN, with Bader's analysis of the density", "program": "our DFT code", "known_error": "In our tests on over 100 crystals, our DFT code's and VASP's mean charges of an element differed by 0.01 e in the median, and by about 0.3 e at most, in perchlorates, where our DFT code's match a calculation with all the electrons."}, "notes": ["A Bader charge is not an oxidation state: in a salt it's usually smaller, and in an alloy it also counts how the atoms share the space.", "Our own script averages the atoms' charges, and gives any maximum of the density on a bond between two like atoms of a non-metal or metalloid to those atoms.", "Electrons between the atoms, as in an electride, count as an atom's unless the density has a maximum there.", "The values leave out spin–orbit coupling."], "values": {"mean_charges_e": {"Mg": 1.61, "Ir": -2.88, "Al": 2.08}, "mean_basin_volumes_Å3": {"Mg": 5.8, "Ir": 29.1, "Al": 5.2}}, "structure": {"cell": {"a": 7.229, "c": 2.851}, "sites": [["Mg", "2a", 0, 0, 0], ["Ir", "4h", 0.163, 0.663, 0.5], ["Al", "4g", 0.3674, 0.8674, 0]], "relaxed_in": "r²SCAN", "starting_structure": "a calculated one from the Alexandria database"}, "ground_state": {"method": "r²SCAN", "program": "our DFT code", "energy_above_hull_meV_per_atom": 39, "magnetic_order": "none"}, "run_times": {"this_property": ["Our DFT code, r²SCAN single point with Bader charges (10 atoms, 576 k-points): 19 s on 4 vCPUs (AMD EPYC)."]}}